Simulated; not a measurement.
{"series": "A molecule breaks one of a surface atom's bonds (the etchant: FNO; the proton's relay: none; the atom's end groups: (OH); the atom's bonds to the solid: 3; the kind of bond: an end group's)", "what_changes": "the surface and its site", "about": "These values are gathered from the members' own records, and the series may have further members that aren't given here. A pair of members is compared in the methods that have both. The methods disagree on it if two put it in opposite orders, each by more than any stated margin, and it's otherwise too close to tell if one is within that margin. Signs are counted likewise. A percentage is null where the mean size is within the margin. Agreement between methods doesn't show that they're right.", "quantities": [{"quantity": "the barrier from the lowest earlier minimum on the surface to the saddle, in eV", "methods_and_checks": ["Plane-wave PAW DFT on slabs in the DFT code, with no zero-point terms. A learned potential proposed the structures, r²SCAN+rVV10 converged them, and any other method is a single point on those. Where 17 saddles from the same search were set against experiments, mostly for small molecules on silicon and metals, r²SCAN+rVV10's energy from the gas was off by 0.38 eV on average (70% of their mean size), and too low in 16. Against seven measured activation energies of eliminations from silanes, halodisilanes and germanes in the gas, r²SCAN+rVV10 with zero-point terms was off by 0.18 eV on average (8%), and missed our mark on the changes between like reactions (0.28 eV off, or about 100% of their mean size). On those molecules ωB97M-V (7%) and CCSD(T) (5%) met our marks. The highest step of one atom's removal didn't predict the measured activation energies of eight whole etches of Si and SiO₂, and missed our mark. Three of those, all by halogens or their atoms, had a stage for which no path to a stable product was found, and the other five were off by 0.8 eV on average (about 80%). RPBE has no dispersion term, so can put a state that dispersion binds, as it does a large adsorbed molecule, far too high. The methods' agreement is therefore also counted without it. A value “on a cluster” is a hybrid's on the slab, corrected to the named method on a cluster that is cut from it, and so isn't independent of that hybrid's."], "members": [{"member": "amorphous SiO₂ with 4.1 OH per nm²; site 1; (*O)₃Si(OH); bond to OH", "note": "Its own record lists a doubt. Its saddle is very loose, or another motion's.", "r²SCAN+rVV10": 0.77, "CCSD(T) on a cluster": 0.99, "HSE06-D3(BJ)": 1.01, "rev-vdW-DF2": 0.86, "RPBE": 1.15, "ωB97M-V": 0.88}, {"member": "α-cristobalite SiO₂(101) with 4.9 single silanols per nm²; site 1; (*O)₃Si(OH); bond to OH", "note": "Its own record lists a doubt.", "r²SCAN+rVV10": 0.64, "CCSD(T) on a cluster": 0.84, "HSE06-D3(BJ)": 0.78, "rev-vdW-DF2": 0.64, "RPBE": 0.83, "ωB97M-V": 0.75}], "agreement": {"margin": 0.03, "all methods but CCSD(T) on a cluster and RPBE": {"on_each_member's_sign": {"agree": 2, "disagree": 0}, "on_each_pair's_order": {"agree": 1, "disagree": 0}}, "all methods": {"on_each_member's_sign": {"agree": 2, "disagree": 0}, "on_each_pair's_order": {"agree": 1, "disagree": 0}}, "HSE06-D3(BJ) against r²SCAN+rVV10": {"on_each_member's_sign": {"agree": 2, "disagree": 0}, "on_each_pair's_order": {"agree": 1, "disagree": 0}, "mean_difference": 0.19, "mean_absolute_difference_as_percent_of_the_mean_size": 27.0, "mean_absolute_difference_in_changes_between_members_as_percent_of_their_mean_size": 76.9}, "rev-vdW-DF2 against r²SCAN+rVV10": {"on_each_member's_sign": {"agree": 2, "disagree": 0}, "on_each_pair's_order": {"agree": 1, "disagree": 0}, "mean_difference": 0.045, "mean_absolute_difference_as_percent_of_the_mean_size": 6.4, "mean_absolute_difference_in_changes_between_members_as_percent_of_their_mean_size": 69.2}, "ωB97M-V against r²SCAN+rVV10": {"on_each_member's_sign": {"agree": 2, "disagree": 0}, "on_each_pair's_order": {"agree": 1, "disagree": 0}, "mean_difference": 0.11, "mean_absolute_difference_as_percent_of_the_mean_size": 15.6, "mean_absolute_difference_in_changes_between_members_as_percent_of_their_mean_size": 0.0}, "CCSD(T) on a cluster against r²SCAN+rVV10": {"on_each_member's_sign": {"agree": 2, "disagree": 0}, "on_each_pair's_order": {"agree": 1, "disagree": 0}, "mean_difference": 0.21, "mean_absolute_difference_as_percent_of_the_mean_size": 29.8, "mean_absolute_difference_in_changes_between_members_as_percent_of_their_mean_size": 15.4}, "RPBE against r²SCAN+rVV10": {"on_each_member's_sign": {"agree": 2, "disagree": 0}, "on_each_pair's_order": {"agree": 1, "disagree": 0}, "mean_difference": 0.285, "mean_absolute_difference_as_percent_of_the_mean_size": 40.4, "mean_absolute_difference_in_changes_between_members_as_percent_of_their_mean_size": 146.2}}}, {"quantity": "the largest rise on the whole way from the reactants to the products, any desorption included, in eV", "methods_and_checks": ["Plane-wave PAW DFT on slabs in the DFT code, with no zero-point terms. A learned potential proposed the structures, r²SCAN+rVV10 converged them, and any other method is a single point on those. Where 17 saddles from the same search were set against experiments, mostly for small molecules on silicon and metals, r²SCAN+rVV10's energy from the gas was off by 0.38 eV on average (70% of their mean size), and too low in 16. Against seven measured activation energies of eliminations from silanes, halodisilanes and germanes in the gas, r²SCAN+rVV10 with zero-point terms was off by 0.18 eV on average (8%), and missed our mark on the changes between like reactions (0.28 eV off, or about 100% of their mean size). On those molecules ωB97M-V (7%) and CCSD(T) (5%) met our marks. The highest step of one atom's removal didn't predict the measured activation energies of eight whole etches of Si and SiO₂, and missed our mark. Three of those, all by halogens or their atoms, had a stage for which no path to a stable product was found, and the other five were off by 0.8 eV on average (about 80%). RPBE has no dispersion term, so can put a state that dispersion binds, as it does a large adsorbed molecule, far too high. The methods' agreement is therefore also counted without it. A value “on a cluster” is a hybrid's on the slab, corrected to the named method on a cluster that is cut from it, and so isn't independent of that hybrid's."], "members": [{"member": "amorphous SiO₂ with 4.1 OH per nm²; site 1; (*O)₃Si(OH); bond to OH", "note": "Its own record lists a doubt. Its saddle is very loose, or another motion's.", "r²SCAN+rVV10": 0.77, "CCSD(T) on a cluster": 0.99, "HSE06-D3(BJ)": 1.01, "rev-vdW-DF2": 0.86, "RPBE": 1.15, "ωB97M-V": 0.88}, {"member": "α-cristobalite SiO₂(101) with 4.9 single silanols per nm²; site 1; (*O)₃Si(OH); bond to OH", "note": "Its own record lists a doubt.", "r²SCAN+rVV10": 0.64, "CCSD(T) on a cluster": 0.84, "HSE06-D3(BJ)": 0.78, "rev-vdW-DF2": 0.64, "RPBE": 0.83, "ωB97M-V": 0.75}], "agreement": {"margin": 0.03, "all methods but CCSD(T) on a cluster and RPBE": {"on_each_member's_sign": {"agree": 2, "disagree": 0}, "on_each_pair's_order": {"agree": 1, "disagree": 0}}, "all methods": {"on_each_member's_sign": {"agree": 2, "disagree": 0}, "on_each_pair's_order": {"agree": 1, "disagree": 0}}, "HSE06-D3(BJ) against r²SCAN+rVV10": {"on_each_member's_sign": {"agree": 2, "disagree": 0}, "on_each_pair's_order": {"agree": 1, "disagree": 0}, "mean_difference": 0.19, "mean_absolute_difference_as_percent_of_the_mean_size": 27.0, "mean_absolute_difference_in_changes_between_members_as_percent_of_their_mean_size": 76.9}, "rev-vdW-DF2 against r²SCAN+rVV10": {"on_each_member's_sign": {"agree": 2, "disagree": 0}, "on_each_pair's_order": {"agree": 1, "disagree": 0}, "mean_difference": 0.045, "mean_absolute_difference_as_percent_of_the_mean_size": 6.4, "mean_absolute_difference_in_changes_between_members_as_percent_of_their_mean_size": 69.2}, "ωB97M-V against r²SCAN+rVV10": {"on_each_member's_sign": {"agree": 2, "disagree": 0}, "on_each_pair's_order": {"agree": 1, "disagree": 0}, "mean_difference": 0.11, "mean_absolute_difference_as_percent_of_the_mean_size": 15.6, "mean_absolute_difference_in_changes_between_members_as_percent_of_their_mean_size": 0.0}, "CCSD(T) on a cluster against r²SCAN+rVV10": {"on_each_member's_sign": {"agree": 2, "disagree": 0}, "on_each_pair's_order": {"agree": 1, "disagree": 0}, "mean_difference": 0.21, "mean_absolute_difference_as_percent_of_the_mean_size": 29.8, "mean_absolute_difference_in_changes_between_members_as_percent_of_their_mean_size": 15.4}, "RPBE against r²SCAN+rVV10": {"on_each_member's_sign": {"agree": 2, "disagree": 0}, "on_each_pair's_order": {"agree": 1, "disagree": 0}, "mean_difference": 0.285, "mean_absolute_difference_as_percent_of_the_mean_size": 40.4, "mean_absolute_difference_in_changes_between_members_as_percent_of_their_mean_size": 146.2}}}, {"quantity": "the saddle's energy from the gas, in eV", "methods_and_checks": ["Plane-wave PAW DFT on slabs in the DFT code, with no zero-point terms. A learned potential proposed the structures, r²SCAN+rVV10 converged them, and any other method is a single point on those. Where 17 saddles from the same search were set against experiments, mostly for small molecules on silicon and metals, r²SCAN+rVV10's energy from the gas was off by 0.38 eV on average (70% of their mean size), and too low in 16. Against seven measured activation energies of eliminations from silanes, halodisilanes and germanes in the gas, r²SCAN+rVV10 with zero-point terms was off by 0.18 eV on average (8%), and missed our mark on the changes between like reactions (0.28 eV off, or about 100% of their mean size). On those molecules ωB97M-V (7%) and CCSD(T) (5%) met our marks. The highest step of one atom's removal didn't predict the measured activation energies of eight whole etches of Si and SiO₂, and missed our mark. Three of those, all by halogens or their atoms, had a stage for which no path to a stable product was found, and the other five were off by 0.8 eV on average (about 80%). RPBE has no dispersion term, so can put a state that dispersion binds, as it does a large adsorbed molecule, far too high. The methods' agreement is therefore also counted without it. A value “on a cluster” is a hybrid's on the slab, corrected to the named method on a cluster that is cut from it, and so isn't independent of that hybrid's."], "members": [{"member": "amorphous SiO₂ with 4.1 OH per nm²; site 1; (*O)₃Si(OH); bond to OH", "note": "Its own record lists a doubt. Its saddle is very loose, or another motion's.", "r²SCAN+rVV10": 0.09, "CCSD(T) on a cluster": 0.32, "HSE06-D3(BJ)": 0.43, "rev-vdW-DF2": 0.23, "RPBE": 0.91, "ωB97M-V": 0.24}, {"member": "α-cristobalite SiO₂(101) with 4.9 single silanols per nm²; site 1; (*O)₃Si(OH); bond to OH", "note": "Its own record lists a doubt.", "r²SCAN+rVV10": 0.14, "CCSD(T) on a cluster": 0.39, "HSE06-D3(BJ)": 0.4, "rev-vdW-DF2": 0.22, "RPBE": 0.71, "ωB97M-V": 0.32}], "agreement": {"margin": 0.03, "all methods but CCSD(T) on a cluster and RPBE": {"on_each_member's_sign": {"agree": 2, "disagree": 0}, "on_each_pair's_order": {"agree": 0, "disagree": 0, "too_close_to_tell": 1}}, "all methods": {"on_each_member's_sign": {"agree": 2, "disagree": 0}, "on_each_pair's_order": {"agree": 0, "disagree": 1}}, "HSE06-D3(BJ) against r²SCAN+rVV10": {"on_each_member's_sign": {"agree": 2, "disagree": 0}, "on_each_pair's_order": {"agree": 0, "disagree": 0, "too_close_to_tell": 1}, "mean_difference": 0.3, "mean_absolute_difference_as_percent_of_the_mean_size": 260.9, "mean_absolute_difference_in_changes_between_members_as_percent_of_their_mean_size": 160.0}, "rev-vdW-DF2 against r²SCAN+rVV10": {"on_each_member's_sign": {"agree": 2, "disagree": 0}, "on_each_pair's_order": {"agree": 0, "disagree": 0, "too_close_to_tell": 1}, "mean_difference": 0.11, "mean_absolute_difference_as_percent_of_the_mean_size": 95.7, "mean_absolute_difference_in_changes_between_members_as_percent_of_their_mean_size": 120.0}, "ωB97M-V against r²SCAN+rVV10": {"on_each_member's_sign": {"agree": 2, "disagree": 0}, "on_each_pair's_order": {"agree": 1, "disagree": 0}, "mean_difference": 0.165, "mean_absolute_difference_as_percent_of_the_mean_size": 143.5, "mean_absolute_difference_in_changes_between_members_as_percent_of_their_mean_size": 60.0}, "CCSD(T) on a cluster against r²SCAN+rVV10": {"on_each_member's_sign": {"agree": 2, "disagree": 0}, "on_each_pair's_order": {"agree": 1, "disagree": 0}, "mean_difference": 0.24, "mean_absolute_difference_as_percent_of_the_mean_size": 208.7, "mean_absolute_difference_in_changes_between_members_as_percent_of_their_mean_size": 40.0}, "RPBE against r²SCAN+rVV10": {"on_each_member's_sign": {"agree": 2, "disagree": 0}, "on_each_pair's_order": {"agree": 0, "disagree": 1}, "mean_difference": 0.695, "mean_absolute_difference_as_percent_of_the_mean_size": 604.3, "mean_absolute_difference_in_changes_between_members_as_percent_of_their_mean_size": 500.0}}}, {"quantity": "the adsorption energy, in eV", "methods_and_checks": ["Plane-wave PAW DFT on slabs in the DFT code, with no zero-point terms. A learned potential proposed the structures, r²SCAN+rVV10 converged them, and any other method is a single point on those. Where 17 saddles from the same search were set against experiments, mostly for small molecules on silicon and metals, r²SCAN+rVV10's energy from the gas was off by 0.38 eV on average (70% of their mean size), and too low in 16. Against seven measured activation energies of eliminations from silanes, halodisilanes and germanes in the gas, r²SCAN+rVV10 with zero-point terms was off by 0.18 eV on average (8%), and missed our mark on the changes between like reactions (0.28 eV off, or about 100% of their mean size). On those molecules ωB97M-V (7%) and CCSD(T) (5%) met our marks. The highest step of one atom's removal didn't predict the measured activation energies of eight whole etches of Si and SiO₂, and missed our mark. Three of those, all by halogens or their atoms, had a stage for which no path to a stable product was found, and the other five were off by 0.8 eV on average (about 80%). RPBE has no dispersion term, so can put a state that dispersion binds, as it does a large adsorbed molecule, far too high. The methods' agreement is therefore also counted without it. A value “on a cluster” is a hybrid's on the slab, corrected to the named method on a cluster that is cut from it, and so isn't independent of that hybrid's."], "members": [{"member": "amorphous SiO₂ with 4.1 OH per nm²; site 1; (*O)₃Si(OH); bond to OH", "note": "Its own record lists a doubt.", "r²SCAN+rVV10": -0.68, "CCSD(T) on a cluster": -0.67, "HSE06-D3(BJ)": -0.59, "rev-vdW-DF2": -0.63, "RPBE": -0.25, "ωB97M-V": -0.63}, {"member": "α-cristobalite SiO₂(101) with 4.9 single silanols per nm²; site 1; (*O)₃Si(OH); bond to OH", "note": "Its own record lists a doubt.", "r²SCAN+rVV10": -0.51, "CCSD(T) on a cluster": -0.45, "HSE06-D3(BJ)": -0.39, "rev-vdW-DF2": -0.43, "RPBE": -0.11, "ωB97M-V": -0.43}], "agreement": {"margin": 0.03, "all methods but CCSD(T) on a cluster and RPBE": {"on_each_member's_sign": {"agree": 2, "disagree": 0}, "on_each_pair's_order": {"agree": 1, "disagree": 0}}, "all methods": {"on_each_member's_sign": {"agree": 2, "disagree": 0}, "on_each_pair's_order": {"agree": 1, "disagree": 0}}, "HSE06-D3(BJ) against r²SCAN+rVV10": {"on_each_member's_sign": {"agree": 2, "disagree": 0}, "on_each_pair's_order": {"agree": 1, "disagree": 0}, "mean_difference": 0.105, "mean_absolute_difference_as_percent_of_the_mean_size": 17.6, "mean_absolute_difference_in_changes_between_members_as_percent_of_their_mean_size": 17.6}, "rev-vdW-DF2 against r²SCAN+rVV10": {"on_each_member's_sign": {"agree": 2, "disagree": 0}, "on_each_pair's_order": {"agree": 1, "disagree": 0}, "mean_difference": 0.065, "mean_absolute_difference_as_percent_of_the_mean_size": 10.9, "mean_absolute_difference_in_changes_between_members_as_percent_of_their_mean_size": 17.6}, "ωB97M-V against r²SCAN+rVV10": {"on_each_member's_sign": {"agree": 2, "disagree": 0}, "on_each_pair's_order": {"agree": 1, "disagree": 0}, "mean_difference": 0.065, "mean_absolute_difference_as_percent_of_the_mean_size": 10.9, "mean_absolute_difference_in_changes_between_members_as_percent_of_their_mean_size": 17.6}, "CCSD(T) on a cluster against r²SCAN+rVV10": {"on_each_member's_sign": {"agree": 2, "disagree": 0}, "on_each_pair's_order": {"agree": 1, "disagree": 0}, "mean_difference": 0.035, "mean_absolute_difference_as_percent_of_the_mean_size": 5.9, "mean_absolute_difference_in_changes_between_members_as_percent_of_their_mean_size": 29.4}, "RPBE against r²SCAN+rVV10": {"on_each_member's_sign": {"agree": 2, "disagree": 0}, "on_each_pair's_order": {"agree": 1, "disagree": 0}, "mean_difference": 0.415, "mean_absolute_difference_as_percent_of_the_mean_size": 69.7, "mean_absolute_difference_in_changes_between_members_as_percent_of_their_mean_size": 17.6}}}, {"quantity": "the reaction energy, in eV", "methods_and_checks": ["Plane-wave PAW DFT on slabs in the DFT code, with no zero-point terms. A learned potential proposed the structures, r²SCAN+rVV10 converged them, and any other method is a single point on those. Where 17 saddles from the same search were set against experiments, mostly for small molecules on silicon and metals, r²SCAN+rVV10's energy from the gas was off by 0.38 eV on average (70% of their mean size), and too low in 16. Against seven measured activation energies of eliminations from silanes, halodisilanes and germanes in the gas, r²SCAN+rVV10 with zero-point terms was off by 0.18 eV on average (8%), and missed our mark on the changes between like reactions (0.28 eV off, or about 100% of their mean size). On those molecules ωB97M-V (7%) and CCSD(T) (5%) met our marks. The highest step of one atom's removal didn't predict the measured activation energies of eight whole etches of Si and SiO₂, and missed our mark. Three of those, all by halogens or their atoms, had a stage for which no path to a stable product was found, and the other five were off by 0.8 eV on average (about 80%). RPBE has no dispersion term, so can put a state that dispersion binds, as it does a large adsorbed molecule, far too high. The methods' agreement is therefore also counted without it. A value “on a cluster” is a hybrid's on the slab, corrected to the named method on a cluster that is cut from it, and so isn't independent of that hybrid's."], "members": [{"member": "amorphous SiO₂ with 4.1 OH per nm²; site 1; (*O)₃Si(OH); bond to OH", "note": "Its own record lists a doubt.", "r²SCAN+rVV10": -0.52, "CCSD(T) on a cluster": -0.61, "HSE06-D3(BJ)": -0.57, "rev-vdW-DF2": -0.47, "RPBE": -0.51, "ωB97M-V": -0.56}, {"member": "α-cristobalite SiO₂(101) with 4.9 single silanols per nm²; site 1; (*O)₃Si(OH); bond to OH", "note": "Its own record lists a doubt. It's to the lowest product found. The path's own is -0.43 eV in r²SCAN+rVV10.", "r²SCAN+rVV10": -0.52, "CCSD(T) on a cluster": -0.58, "HSE06-D3(BJ)": -0.6, "rev-vdW-DF2": -0.47, "RPBE": -0.56, "ωB97M-V": -0.55}], "agreement": {"margin": 0.03, "all methods but CCSD(T) on a cluster and RPBE": {"on_each_member's_sign": {"agree": 2, "disagree": 0}, "on_each_pair's_order": {"agree": 0, "disagree": 0, "too_close_to_tell": 1}}, "all methods": {"on_each_member's_sign": {"agree": 2, "disagree": 0}, "on_each_pair's_order": {"agree": 0, "disagree": 0, "too_close_to_tell": 1}}, "HSE06-D3(BJ) against r²SCAN+rVV10": {"on_each_member's_sign": {"agree": 2, "disagree": 0}, "on_each_pair's_order": {"agree": 0, "disagree": 0, "too_close_to_tell": 1}, "mean_difference": -0.065, "mean_absolute_difference_as_percent_of_the_mean_size": 12.5, "mean_absolute_difference_in_changes_between_members_as_percent_of_their_mean_size": null}, "rev-vdW-DF2 against r²SCAN+rVV10": {"on_each_member's_sign": {"agree": 2, "disagree": 0}, "on_each_pair's_order": {"agree": 0, "disagree": 0, "too_close_to_tell": 1}, "mean_difference": 0.05, "mean_absolute_difference_as_percent_of_the_mean_size": 9.6, "mean_absolute_difference_in_changes_between_members_as_percent_of_their_mean_size": null}, "ωB97M-V against r²SCAN+rVV10": {"on_each_member's_sign": {"agree": 2, "disagree": 0}, "on_each_pair's_order": {"agree": 0, "disagree": 0, "too_close_to_tell": 1}, "mean_difference": -0.035, "mean_absolute_difference_as_percent_of_the_mean_size": 6.7, "mean_absolute_difference_in_changes_between_members_as_percent_of_their_mean_size": null}, "CCSD(T) on a cluster against r²SCAN+rVV10": {"on_each_member's_sign": {"agree": 2, "disagree": 0}, "on_each_pair's_order": {"agree": 0, "disagree": 0, "too_close_to_tell": 1}, "mean_difference": -0.075, "mean_absolute_difference_as_percent_of_the_mean_size": 14.4, "mean_absolute_difference_in_changes_between_members_as_percent_of_their_mean_size": null}, "RPBE against r²SCAN+rVV10": {"on_each_member's_sign": {"agree": 2, "disagree": 0}, "on_each_pair's_order": {"agree": 0, "disagree": 0, "too_close_to_tell": 1}, "mean_difference": -0.015, "mean_absolute_difference_as_percent_of_the_mean_size": 4.8, "mean_absolute_difference_in_changes_between_members_as_percent_of_their_mean_size": null}}}]}